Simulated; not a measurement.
{"formula": "Sr3Ni2O6", "space_group": "I4/mmm", "property": "magnetic ordering temperature, exchange couplings and magnons", "method": {"name": "r²SCAN linear response, with a classical Monte Carlo", "program": "The DFT code and UppASD 6.0.2"}, "notes": ["These values belong to the calculated collinear order, which may well not be the real one, and another order would have others.", "The spins are turned slightly, with all the electrons free to relax, and the energy is mapped on E = −Σ J e·e over pairs of unit vectors, so a positive J favours parallel spins.", "The response leaves out the U with which the crystal was relaxed.", "The Curie–Weiss temperature is much rougher than an ordering temperature, and can have the wrong sign where couplings compete.", "A coupling's neighbours are the number of such pairs that an atom of its first site has, on average.", "The remaining notes are on the crystal's structure and ground state.", "r²SCAN+U can choose the wrong magnetic order, or give one to a crystal that really has none."], "caution": "Some of these results are doubtful; see the notes after them.", "values": {"neel_temperature_K": 208, "mean_field_temperature_K": 255, "curie_weiss_temperature_K": 226, "model_keeps_the_order": true, "magnon_bandwidth_meV": 183, "fastest_magnon_speed_km_per_s": 19, "slowest_magnon_speed_km_per_s": 10, "mean_spins_with_what_they_induce_μB": {"Ni": 0.98}, "chief_couplings": [{"pair": "Ni–Ni", "distance_Å": 3.81, "neighbours": 4, "spins": "parallel", "J_meV": 7.7}, {"pair": "Ni–Ni", "distance_Å": 4.06, "neighbours": 1, "spins": "opposed", "J_meV": -1.8}, {"pair": "Ni–Ni", "distance_Å": 5.38, "neighbours": 4, "spins": "parallel", "J_meV": 0.46}, {"pair": "Ni–Ni", "distance_Å": 5.57, "neighbours": 4, "spins": "opposed", "J_meV": -0.44}, {"pair": "Ni–Ni", "distance_Å": 6.56, "neighbours": 4, "spins": "parallel", "J_meV": 2.57}, {"pair": "Ni–Ni", "distance_Å": 7.62, "neighbours": 4, "spins": "parallel", "J_meV": 4.35}, {"pair": "Ni–Ni", "distance_Å": 11.42, "neighbours": 4, "spins": "parallel", "J_meV": 1.1}]}, "structure": {"cell": {"a": 3.808, "c": 20.081}, "sites": [["Sr", "2a", 0, 0, 0], ["Sr", "4e", 0, 0, 0.1808], ["Ni", "4e", 0, 0, 0.3989], ["O", "4e", 0, 0, 0.3037], ["O", "8g", 0, 0.5, 0.0853]], "relaxed_in": "r²SCAN+U (U = 2.4 eV on Ni)", "starting_structure": "a calculated one from the Alexandria database"}, "ground_state": {"method": "r²SCAN+U", "program": "dft", "energy_above_hull_meV_per_atom": 55, "magnetic_order": "antiferromagnetic", "kind_of_order_is_decided_in_this_method": false}, "notes_on_the_results": {"notes": ["An oxide or a halide without a gap is often a false metal, whose couplings can be far from the real crystal's.", "In this calculation it is a metal.", "All of one atom's couplings add up to: Ni +65.8 meV. In such a sum each counts as positive where it favours this order. The model fades them out between 12 and 24 Å, and each sum is of the faded ones, though the chief couplings are given whole. In the model, parallel spins lie 3.7 meV per spin above this order, with the structure held.", "In the model this order is stable against every small turn, so no spiral, canting or other order lies lower.", "Moments this small change their size as they turn, which the model leaves out, so the temperatures may be wrong by a factor of two or more.", "The magnons are from linear spin-wave theory without anisotropy. The higher magnons would be broadened by the electrons' spin flips. The model holds these small moments at a fixed size, so its magnons may be far off.", "The response is on a k-mesh of 507 points, with a smearing of 0.1 eV.", "A metal's distant couplings converge slowly. In our test on 142 metals of up to 16 atoms, by the force theorem, a k-mesh 1.5 times as fine, with the couplings faded out by 36 Å, changed the mean-field temperature by a median 1%. It changed those stiffnesses and magnon speeds that we would give as values by a median 3%, and one in ten by over 14%, and it reversed the order's stability against small turns in 9 of the metals.", "The remaining notes are on the crystal's structure and ground state.", "The crystal lies 55 meV per atom above another structure of this formula, one built by analogy with a form of Sr₃Co₂O₆, in space group R-3c.", "The magnetic order is undecided, since the lowest states are too close to rank with confidence.", "The Ni ions lie on a symmetry axis and, by a rough count from the net moment, may have their d level partly filled, and no run started from a Jahn–Teller distortion that alternates from ion to ion. So r²SCAN+U could have missed a gap that needs such a distortion, or an order of the orbitals or charges.", "The crystal comes out as a metal with its U, which suits insulators: a U favours moments, and an order of charges or orbitals that would open a gap can be missed."]}, "run_times": {"this_property": ["r²SCAN single point (22 atoms, 50 k-points, spin-polarised, light settings): 41 s on 4 vCPUs (AMD EPYC).", "r²SCAN single point with exchange couplings (22 atoms, 507 k-points, spin-polarised): 10 min on 16 vCPUs (Intel Xeon).", "UppASD, classical Heisenberg Monte Carlo temperature scan with the model's ground state and spin waves (4 spins and 1,616 couplings per cell, supercells of some thousands of spins): 10 min on 2 vCPUs (Intel Xeon).", "Together these used 3.1 vCPU-hours."]}}